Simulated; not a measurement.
{"property": "capture of carriers at a defect's level", "host": "wurtzite GaN", "formula": "GaN", "space_group": "P6_3mc", "defect": "Mg on a site of Ga next to P on a site of N", "symbol": "Mg_Ga–P_N", "level": "(+2/+1)", "series": ["Capture at the levels of Mg_Ga–P_N in wurtzite GaN", "Capture at the (+2/+1) level of Mg_Ga in wurtzite GaN, alone and with a neighbouring defect", "Capture at the (+2/+1) level of P_N in wurtzite GaN, alone and with a neighbouring defect"], "method": "Every value is calculated by DFT, and not measured, in our plane-wave PAW DFT code. Each is under its method's name: the screened hybrid HSE06; DD-r²SCAN, which is r²SCAN with a share of 1/ε∞ = 0.184 of unscreened exact exchange; the middle-range hybrid HISS; or plain r²SCAN, whose gap is too narrow. The cell has 156 sites, on r²SCAN's lattice, with one mean-value k-point and smooth cutoffs centred on 480 eV (HSE06 and HISS) and 510 eV (DD-r²SCAN and r²SCAN). Each charge's start came from a search of many sites, shapes and spins in r²SCAN and HSE06, on an earlier build. HSE06 relaxed those starts. To find two states that a downhill path joins, one charge's structure is then given the other charge and relaxed. Each method relaxed both states at those spins, and followed each along the line through the minima, with closed shells kept unpolarised. Lower electronic states were searched for at both minima's structures, and not at the other points. The points take a looser SCF tolerance than the default, which moved a test's energy by under 0.2 meV. Where the carrier leaves its orbital on the defect, the difference of the two curves is extended as a straight line. Levels have Kumagai and Oba's correction (Phys. Rev. B 89, 195205), and count from that method's own band edges. The ions beyond the cell are added, as a second vibration that a point charge displaces, to the relaxation energies, Huang–Rhys factors, light, barriers and cross-sections. Cross-sections follow Alkauskas, Yan and Van de Walle (Phys. Rev. B 90, 075202), on each method's anharmonic curves. All take HSE06's electron–phonon coupling with the bands within 26 meV of the edge, uncorrected for the cell's charge, and a point charge's Sommerfeld factor at HSE06's harmonic mean mass. That analysis is by our own code. There is no spin–orbit coupling, dispersion term, vibrational entropy or narrowing of the gap by vibrations.", "lab_check": {"result": "This kind missed most of the marks that were set before it was compared with measurements. Only its levels passed. The figures are HSE06's, mostly for Si, Ge and GaN, and no gate oxide or silicon nitride was checked.", "levels": "Passed in HSE06 and DD-r²SCAN, and missed in the other two. 55 of 57 were found, and missed by 0.13 eV on average (10% of the gap), and by up to 0.67. DD-r²SCAN's missed by 0.13, HISS's by 0.18 and r²SCAN's by 0.28. Differences within a host missed by 0.14 eV, which is 90% of their mean size, though those over 0.2 eV had the right sign in 93% of pairs. The only three in oxides (Ga₂O₃ and ZnO) were all about 0.4 eV too shallow (34 to 71% of their depth). HSE06's gaps of GaN and AlN are 8% too narrow, and the other hybrids' 5 to 16% too wide. Oxides' gaps may be further off.", "relaxation_energies": "Missed. 20 were too large by 0.17 eV on average (53% of the measured mean), as an offset and not a factor, and the other hybrids' were larger still. In GaN about 0.07 eV of that comes from how the measured ones are defined. Changes within a host were good to 28%, and those over 0.1 eV had the right sign in 96% of pairs. Ten phonon energies were 37% too low, largely as they leave out the ions beyond the cell.", "light": "Missed. All 16 energies were too low, by 0.45 eV on average (17%; DD-r²SCAN's missed by 12% and HISS's by 11%) and by up to 1.3 in ZnO, though changes over 0.2 eV within a host all had the right sign. Ten widths in GaN were within 11% on average, but their order was unreliable.", "cross_sections": "Missed badly. 30 of 44 got a value. The 16 that release under three times their relaxation energy were off by a median factor of 10, and by up to 10⁵. The other 14 were off by a median factor of about 6,000, and by up to 10¹⁰ or more, nearly all too low, as were all 7 at attractive centres.", "barriers": "Missed. The cross-sections' own had a value for only 11, which missed by 0.02 eV on average, or as much as their size. Of the 16 classical barriers on the curves, 8 were under 0.1 eV, and the rest were 0.12 to 2.3 eV. So a high barrier or a small cross-section here doesn't show that the real capture is slow."}, "known_error": "A random sample, of 69 levels of 25 defects, was repeated in HSE06 in a cell about twice as large, at one k-point. In gaps over 2 eV the levels moved by 0.3% of the gap on average, the relaxation energies by 1.5% of their mean and the barriers by 5% of theirs. In narrower gaps those were 1.3%, 7% and 27%, the last mostly in a few cases. Cross-sections typically moved under twofold, but at worst by over 10⁵ (in Ge). By the later, fuller set of those repeats, about one in nine distances between the minima, and one in seven Huang–Rhys factors, moved by 10% or more. Searching 26 crossings in all coordinates changed their barriers by about 20% of their mean, and lowered 5 by over 0.1 eV. In a small cell, VASP's HSE06 repeated 172 sums of the two relaxation energies to 0.3% of their mean in the wider gaps, and to 0.5% in the narrower. In one more it ended in another electronic state, and was 55% higher. A barrier that rests on an extended curve is rough. Searching 61 defects again, with three times the random moves, found a lower state at 7 of their 183 stable charges (4%).", "definitions": "Q is the mass-weighted distance along the straight line from the higher charge's minimum (x = 0) to the lower's (x = 1). A charge's relaxation energy is its energy at the other's structure above its own minimum. Its phonon energy is from the cell's curvature along Q about that minimum, and its Huang–Rhys factor counts the phonons in its relaxation. A barrier on the curves is the least classical energy at which the two states meet, with the carrier at its band's edge. Tunnelling or a crossing off the line can make a real activation energy far lower, and a repulsive centre's field adds to it. Marcus's is (released − λ)²/4λ, for the mean relaxation energy λ, where the two are within twofold. A capture is inverted if it releases more than the final charge's relaxation energy. Light's energies are vertical ones, between the level and that band's edge. They're given where they lie in the gap and both charges keep the carrier on the defect, and don't show that it glows. A width is at half height, for a Gaussian. It takes one vibration along the line for all those in the cell, and so is narrower than they would give wherever soft and stiff ones both take part. A cross-section is for direct capture by many phonons alone, into one final structure, and is the coefficient over √(3kT/m), with the density-of-states mass. It leaves out capture through excited or hydrogen-like states, other vibrations, Auger capture and light, so a real one can be far larger. The carrier is taken to be in its band, though many oxides trap holes by themselves. A host's atom between the sites, with an empty site beside it, has sometimes just swung aside by about 1 Å, with its bonds whole. A small v is a vacancy.", "notes_with_values_in_HSE06_unless_they_name_another_method": ["Some of these results are doubtful; see the notes after them."], "band_gap_eV": {"HSE06": 3.21, "DD-r²SCAN": 3.69, "HISS": 4.06, "r²SCAN": 2.36}, "level_above_valence_band_eV": {"HSE06": 0.47, "DD-r²SCAN": 0.56, "HISS": 0.92, "r²SCAN": -0.48}, "distance_between_the_minima_u½Å": {"HSE06": 7.19, "DD-r²SCAN": 7.24, "HISS": 7.34, "r²SCAN": 7.03}, "longest_move_of_an_atom_Å": {"HSE06": 0.88, "DD-r²SCAN": 0.88, "HISS": 0.88, "r²SCAN": 0.87}, "part_of_each_relaxation_energy_from_ions_beyond_the_cell_eV": 0.14, "states": [{"charge": 2, "net_spin_μB": 1, "structure_in_HSE06": "One Mg lies 0.96 Å from a 4-fold site of Ga, with 4 N at 1.96 to 2.20 Å, 1 P at 2.45 Å and 2 Ga at 2.60 to 2.61 Å. One P lies 0.69 Å from a 4-fold site of N, with 1 N at 1.77 Å, 3 Ga at 2.22 to 2.57 Å and 1 Mg at 2.45 Å. Those two atoms are 2.45 Å apart. Of the host's other atoms, these have drawn apart: Ga–N from 1.95 to 3.07 Å.", "relaxation_is_a_rough_one_from_an_extended_curve_in": "HSE06, DD-r²SCAN and r²SCAN", "relaxation_energy_eV": {"HSE06": 1.07, "DD-r²SCAN": 1.0, "HISS": 1.56, "r²SCAN": 0.3}, "phonon_energy_meV": {"HSE06": 56, "DD-r²SCAN": 56, "HISS": 61, "r²SCAN": 49}, "Huang_Rhys_factor": {"HSE06": 18.0, "DD-r²SCAN": 17.0, "HISS": 25.0, "r²SCAN": 4.7}}, {"charge": 1, "net_spin_μB": 2, "structure_in_HSE06": "One Mg lies 0.71 Å from a 4-fold site of Ga, with 4 N at 1.98 to 2.42 Å, 1 P at 2.48 Å and 1 Ga at 2.73 Å. One P lies on a 4-fold site of N, with 3 Ga at 2.27 to 2.32 Å and 1 Mg at 2.48 Å. Those two atoms are 2.48 Å apart.", "relaxation_energy_eV": {"HSE06": 2.35, "DD-r²SCAN": 2.49, "HISS": 2.51, "r²SCAN": 2.55}, "phonon_energy_meV": {"HSE06": 39, "DD-r²SCAN": 40, "HISS": 40, "r²SCAN": 40}, "Huang_Rhys_factor": {"HSE06": 58.0, "DD-r²SCAN": 60.0, "HISS": 60.0, "r²SCAN": 62.0}}], "electron_capture": {"reaction": "Mg_Ga–P_N(+2) + e⁻ → Mg_Ga–P_N(+1)", "centre": "attractive", "energy_released_eV": {"HSE06": 2.75, "DD-r²SCAN": 3.13, "HISS": 3.14, "r²SCAN": 2.84}, "barrier_rests_on_an_extended_curve_in": "HSE06 and r²SCAN", "barrier_on_the_curves_eV": {"r²SCAN": 0.05}, "Marcus's_barrier_eV": {"HISS": 0.15}, "emitted_light_eV": {"HSE06": 0.39, "DD-r²SCAN": 0.64, "HISS": 0.63, "r²SCAN": 0.29}, "its_width_at_0_K_eV": {"DD-r²SCAN": 0.36, "HISS": 0.36}, "doubts_on_the_cross_section": "In HSE06, DD-r²SCAN, HISS and r²SCAN the curves cross close to the minimum at which the coupling was taken, where a coupling that is linear in the move vanishes, so the cross-section may be off tenfold or more, mostly by being too small.", "direct_multiphonon_cross_section_at_300_K_cm²": {"HSE06": 1.2e-14, "DD-r²SCAN": 8.1e-16, "HISS": 8.2e-16, "r²SCAN": 2.8e-14}, "its_range_among_the_hybrids_in_decades": 1.2, "in_HSE06": {"coupling_eV_per_u½Å": 0.22, "coupling_taken_at": "Mg_Ga–P_N(+2)", "Sommerfeld_factor_at_300_K": 15.0, "coefficient_at_300_K_cm³_per_s": 3.1e-07, "cross_section_cm²": {"150 K": 1.7e-14, "450 K": 1.1e-14}, "its_activation_energy_near_300_K_eV": -0.01}}, "hole_capture": {"reaction": "Mg_Ga–P_N(+1) + h⁺ → Mg_Ga–P_N(+2)", "centre": "repulsive", "energy_released_eV": {"HSE06": 0.47, "DD-r²SCAN": 0.56, "HISS": 0.92, "r²SCAN": -0.48}, "barrier_rests_on_an_extended_curve_in": "DD-r²SCAN and r²SCAN", "Marcus's_barrier_eV": {"HISS": 0.15}, "absorbed_light_that_frees_the_carrier_eV": {"HSE06": 2.82, "DD-r²SCAN": 3.05, "HISS": 3.43, "r²SCAN": 2.07}, "doubts_on_the_cross_section": "The coupling along the line is very weak, as it is where symmetry forbids it, so other vibrations, or a band just past the edge, may carry the capture.", "direct_multiphonon_cross_section_at_300_K_cm²": {"HSE06": "under 1e-24", "DD-r²SCAN": 2.8e-22, "HISS": 2.1e-24, "r²SCAN": "under 1e-24"}, "in_HSE06": {"coupling_eV_per_u½Å": 0.0017, "coupling_taken_at": "Mg_Ga–P_N(+2)", "Sommerfeld_factor_at_300_K": 0.0056}}, "agreement_between_methods": {"the_level_lies": {"in the gap's lower half": "HSE06, DD-r²SCAN and HISS", "outside the gap": "r²SCAN"}, "the_lower_barrier_on_the_curves_is": {"the electron's": "HSE06 and r²SCAN", "the hole's": "DD-r²SCAN", "neither, within 0.05 eV or both too high": "HISS"}, "the_electron's_capture_is": {"inverted": "HSE06, DD-r²SCAN, HISS and r²SCAN"}, "the_hole's_capture_is": {"not inverted": "HSE06, DD-r²SCAN, HISS and r²SCAN"}, "range_of_λ_among_the_hybrids_as_percent_of_its_mean": 18}, "atoms_in_HSE06": {"orbital_that_takes_the_carrier": "By Löwdin's projections at x = 0.5 and one k-point, which can make like atoms differ, it has 33% on P1 (mostly p) and 31% on N1 (mostly p), and 4% on the half of the atoms that is furthest from the defect.", "bonds_and_near_distances_that_change_most_Å_from_+2_to_+1": ["N1–P1 1.767 → 3.190", "Ga4–N1 3.073 → 1.935", "Ga2–P1 2.570 → 2.288", "Ga3–P1 2.574 → 2.322", "N4–Mg1 2.201 → 2.423", "Ga4–Mg1 2.916 → 2.728"], "columns": "atom | place at x = 0, in Å from the defect's middle | move to x = 1, in Å | moments at x = 0 and 1, in μB | Bader charges likewise", "nearest_atoms": ["Mg1 | 0.00 -0.32 -1.18 | 0.01 0.23 0.23 | 0.01 0.05 | 1.68 1.67", "P1 | 0.00 0.32 1.18 | 0.00 -0.44 0.34 | 0.42 0.72 | 0.06 -0.77", "N1 | 0.00 1.41 -0.21 | 0.00 0.47 -0.75 | 0.06 0.07 | -1.84 -1.78", "N2 | -1.77 -1.15 -1.01 | 0.05 0.04 0.08 | 0.02 0.17 | -1.80 -1.73", "N3 | 1.77 -1.16 -1.00 | -0.05 0.04 0.07 | 0.02 0.12 | -1.80 -1.75", "N4 | 0.00 -0.18 -3.38 | 0.00 0.07 0.00 | 0.00 0.00 | -1.76 -1.74", "Ga1 | -0.01 2.07 2.56 | -0.01 -0.09 -0.16 | 0.02 0.04 | 1.52 1.54", "Ga2 | 1.78 -1.12 2.34 | 0.03 -0.09 0.07 | 0.06 0.06 | 1.57 1.54", "Ga3 | -1.79 -1.12 2.35 | -0.05 -0.09 0.08 | 0.06 0.08 | 1.57 1.54", "Ga4 | 0.01 1.72 -3.27 | 0.00 0.11 0.38 | 0.00 0.01 | 1.61 1.67"]}, "curves_in_HSE06": {"columns": "x | Q in u½Å | the cell's energy in eV above its own minimum, of Mg_Ga–P_N(+2) | of Mg_Ga–P_N(+1). Brackets mark a point that the curve leaves out, as one charge's electrons are changing their state there or before it, and a dash one that wasn't obtained.", "points": ["-0.28 | -1.98 | 2.681 | (5.434)", "-0.22 | -1.60 | 1.456 | (4.166)", "-0.16 | -1.16 | 0.615 | (3.242)", "-0.13 | -0.96 | 0.384 | (2.960)", "0.00 | 0.00 | 0.000 | 2.210", "0.12 | 0.90 | 0.150 | 1.852", "0.25 | 1.80 | 0.423 | 1.518", "0.38 | 2.70 | 0.688 | 1.170", "0.50 | 3.60 | 0.892 | 0.840", "0.62 | 4.50 | 0.994 | 0.549", "0.75 | 5.40 | 0.958 | 0.300", "0.88 | 6.29 | 0.895 | 0.098", "1.00 | 7.19 | (0.925) | 0.000", "1.16 | 8.36 | (1.245) | 0.313", "1.22 | 8.75 | – | 0.625", "1.30 | 9.36 | – | 1.448", "1.38 | 9.92 | – | 2.663"]}, "host_crystal": {"primitive_cell_Å": ["3.1839 0.0000 0.0000", "-1.5920 2.7574 0.0000", "0.0000 0.0000 5.1846"], "supercell_matrix": [[3, -1, 1], [-2, -3, 2], [1, -2, -2]], "nearest_image_Å": 12.6, "means_over_directions_in_r²SCAN": {"optical_permittivity": 5.43, "static_permittivity": 9.95, "mean_longitudinal_optical_phonon_meV": 91}, "masses_of_one_band_and_valley_in_HSE06": {"electron": {"density_of_states": 0.2, "harmonic_mean": 0.2}, "hole": {"density_of_states": 1.4, "harmonic_mean": 0.51}}}, "notes_on_the_results": {"notes_with_values_in_HSE06_unless_they_name_another_method": ["Mg_Ga–P_N(+2) is never the lowest charge (a negative U), by at least 0.71 eV: +5 and 0 are equal at 0.66 eV from the valence band's edge.", "In r²SCAN the search's lowest Mg_Ga–P_N(+2) had a net spin of 3 μB, but that method's values here are at HSE06's spin.", "Mg_Ga–P_N(+1) is never the lowest charge (a negative U), by at least 0.51 eV: +5 and 0 are equal at 0.66 eV from the valence band's edge.", "At the other charge's structure Mg_Ga–P_N(+1) has a lower electronic state than the one whose values are given: by 1.89 eV in HSE06 (net spin 0 μB), 1.85 eV in DD-r²SCAN (net spin 0 μB), 2.01 eV in HISS (net spin 0 μB) and 1.78 eV in r²SCAN (net spin 0 μB).", "In HSE06, DD-r²SCAN and r²SCAN a curve has a hump between the minima, so the straight line is a poor path, and its barriers, phonon energies and cross-sections may be far off.", "In HISS an atom moves by over 0.6 Å, so one straight vibration describes the change only roughly.", "In r²SCAN the level lies outside the gap, so one of the two charges would give up its carrier to a band."]}, "run_times": ["HSE06 relaxation and search for lower electronic states in our DFT code, 3 runs (156 atoms): 29 to 51 s each on one H100.", "HSE06 in our DFT code: both charges' relaxations, the points of both curves, and the searches for lower electronic states (156 atoms): 338 s on one H100.", "HSE06 relaxation of the perfect supercell, and band edges in the primitive cell, in our DFT code (156 atoms): 19 s on one H200.", "HSE06 electron–phonon couplings with the band edges in our DFT code (156 atoms): 101 s on one H100.", "DD-r²SCAN in our DFT code: both charges' relaxations, the points of both curves, and the searches for lower electronic states (156 atoms): 388 s on one H100.", "DD-r²SCAN relaxation of the perfect supercell, and band edges in the primitive cell, in our DFT code (156 atoms): 17 s on one H200.", "HISS in our DFT code: both charges' relaxations, the points of both curves, and the searches for lower electronic states (156 atoms): 417 s on one H100.", "HISS relaxation of the perfect supercell, and band edges in the primitive cell, in our DFT code (156 atoms): 28 s on one H200.", "r²SCAN in our DFT code: both charges' relaxations, the points of both curves, and the searches for lower electronic states (156 atoms): 1,321 s on 32 vCPUs (AMD EPYC 9755).", "r²SCAN relaxation of the perfect supercell, and band edges in the primitive cell, in our DFT code (156 atoms): 12 s on one H200."]}